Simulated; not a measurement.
{"formula": "Np2AsH2Se", "space_group": "P-3m1", "property": "Bader charges", "method": {"name": "r²SCAN, with Bader's analysis of the density", "program": "our DFT code", "known_error": "In our tests on over 100 crystals, our DFT code's and VASP's mean charges of an element differed by 0.01 e in the median, and by about 0.3 e at most, in perchlorates, where our DFT code's match a calculation with all the electrons."}, "notes": ["A Bader charge is not an oxidation state: in a salt it's usually smaller, and in an alloy it also counts how the atoms share the space.", "Our own script averages the atoms' charges, and gives any maximum of the density on a bond between two like atoms of a non-metal or metalloid to those atoms.", "Electrons between the atoms, as in an electride, count as an atom's unless the density has a maximum there.", "The values leave out spin–orbit coupling.", "The remaining notes are on the crystal's structure and ground state.", "A partly filled 5f shell has several states in r²SCAN, and a calculation can end in one that is up to 0.1 eV per atom above the lowest, with another gap and another ranking of the magnetic orders. In our tests, r²SCAN's volumes for metals with moments on uranium, plutonium or americium ran from 6% too small to 15% too large.", "The ground state's moments on neptunium are the spins alone, without the orbital moments that spin–orbit coupling brings. The real moments on neptunium, and their order, may be quite different, and in many such metals they vanish.", "DFT can miss strong correlation in the 5f bands of neptunium, so the real states at the Fermi level may be quite different.", "r²SCAN can give a metal moments that are too large, or that the real one lacks, and can choose the wrong order."], "caution": "The crystal's structure or ground state is in some doubt; see the notes after the results.", "values": {"mean_charges_e": {"Np": 1.76, "As": -1.26, "H": -0.57, "Se": -1.12}, "mean_basin_volumes_Å3": {"Np": 19.6, "As": 25.8, "H": 6.7, "Se": 26.0}}, "structure": {"cell": {"a": 3.923, "c": 7.831}, "sites": [["Np", "2d", "1/3", "2/3", 0.2445], ["As", "1a", 0, 0, 0], ["H", "2d", "1/3", "2/3", 0.7462], ["Se", "1b", 0, 0, 0.5]], "relaxed_in": "r²SCAN", "starting_structure": "a calculated one from the Alexandria database"}, "ground_state": {"method": "r²SCAN", "program": "our DFT code", "energy_above_hull_meV_per_atom": 0, "magnetic_order": "ferromagnetic", "kind_of_order_is_decided_in_this_method": false}, "notes_on_the_results": {"notes": ["The remaining notes are on the crystal's structure and ground state.", "The magnetic order is undecided, since an order that lay near or below parallel spins in rougher runs has no final run on this structure."]}, "run_times": {"this_property": ["Our DFT code, r²SCAN single point with Bader charges, with its SCF unconverged (24 atoms, 384 k-points, spin-polarised): 28 min on 16 vCPUs (Intel Xeon).", "Our DFT code, r²SCAN single point with Bader charges (24 atoms, 384 k-points, spin-polarised): 92 min on 32 vCPUs (Intel Xeon).", "Together these used 56 vCPU-hours."]}}